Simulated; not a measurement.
{"molecule": "Si(OH)2(OMe)2", "what": "How dihydroxydimethoxysilane ionises, takes up an electron and breaks into ions, in the gas", "formula": "C2H8O4Si", "ligands": {"OH": "hydroxo", "OMe": "methoxo"}, "about": "Each species is calculated as one molecule in vacuum, in its lowest form found. Molecules are chosen to fill series, and some have never been made.", "series": ["The ions of Si(OMe)2X2, in the gas", "The ions of Si(OH)2X2, in the gas", "The ions of Si(OH)ₙ(OMe)2, in the gas", "The ions of Si(OH)₄₋ₙ(OMe)ₙ, in the gas", "The ions of Si(OH)2(OMe)ₙ, in the gas", "Ions by the loss of X from Si(OMe)2X2, in the gas", "Ions by the loss of OH from Si(OH)2X2, in the gas", "Ions by the loss of OH from Si(OH)₄₋ₙ(OMe)ₙ, in the gas", "Ions by the loss of OH from Si(OH)2(OMe)ₙ, in the gas", "Ions by the loss of OMe from Si(OMe)2X2, in the gas", "Ions by the loss of X from Si(OH)2X2, in the gas", "Ions by the loss of OMe from Si(OH)ₙ(OMe)2, in the gas", "Ions by the loss of OMe from Si(OH)₄₋ₙ(OMe)ₙ, in the gas"], "method": {"program": "PySCF 2.15.1, with density fitting. Our own code converges most of its orbitals, by direct minimisation, moves the atoms, and does some of its sums in a faster order.", "structures": "Relaxed in ωB97X-D3(BJ) and def2-TZVP (def2-SVP on C and H past 12 atoms), with core potentials beyond Kr, and with diffuse s and p functions for an anion. Differences of its forces gave the harmonic vibrations. Hirshfeld's charges and spins rest on spherical, spin-restricted Hartree–Fock atoms in their ground configurations, with fractional fillings.", "search": "A neutral's shapes, conformers and spins were searched with the learned potential OrbMol-v2, and then with DFT. Each ion was relaxed in its likely spins, first in def2-SVP, from the neutral's structure, from forms that the potential proposed and, with up to 8 atoms, from stretched and bent ones. It's the lowest form that any start reached, even if its bonds changed. Other isomers weren't searched for, and may lie lower.", "energies": "Differences of single points on those structures, with all electrons and scalar relativity (X2C), in x2c-TZVPPall with diffuse s, p and d functions (on H, x2c-TZVPall with a diffuse s). Each electronic state is the lowest found in ωB97X-D3(BJ), and the other methods start from it. Open shells are unrestricted, and so is a singlet where that was found to lower it. The main method is ωB97M-V, whose VV10 term is added after convergence, and B2GP-PLYP is a double hybrid. Each species has the spin that is lowest in ωB97M-V, unless all three other functionals put another lower. PBE0, and r²SCAN more so, tend to spread a hole or an extra electron too widely, which makes such ions too stable. An anion counts only if it holds its electron, in ωB97M-V and at its own structure, since the energy of one that doesn't depends on the basis.", "CCSD(T)": "On BHandHLYP's determinant of the same state, in x2c-QZVPPall with diffuse s to f functions (on H, x2c-TZVPPall with diffuse s and p). The empty orbitals are cut to the natural ones with fillings over about 10⁻⁴, and MP2 adds the rest. The valence is correlated, with the outer core of groups 1 to 12 and the filled d shell of groups 13 and 14. It isn't extrapolated to a complete basis.", "shared_terms": "Every method's value includes the same spin–orbit shift, from two-component X2C with Boettger's screening, in a split-valence basis, with 30% exact and 70% non-collinear Slater exchange, whose spin part is scaled where a transition metal's spin would otherwise change. In tests that scaling itself lowered a state by up to 0.14 eV (2% of an ionisation energy), and which states had it isn't recorded. The shift can also miss much of a degenerate level's lowering, which matters most in small radicals of heavy metals. Adiabatic values and thresholds are for 0 K, with the same unscaled zero-point energies. Vertical ones have none. An affinity is positive where the anion lies below the neutral.", "neutrals_whose_search_was_refined_in_PBE0-D3(BJ)_in_dft": ["Si(OH)(OMe)2", "OH", "OCH3"]}, "checks_against_measurements": ["On 58 measured vertical ionisation energies of main-group molecules (all closed-shell, and mostly halides, hydrides and organics), ωB97M-V is off by a mean of 0.14 eV (1.3%), which passes the limit of 3% that was set beforehand, as do its trends. It had no case like this one, so this counts as unchecked.", "On 34 measured adiabatic ionisation energies of main-group molecules (mostly small hydrides, halides and alkyls, and none of Ga, In, Sn or Zn), ωB97M-V is off by a mean of 0.16 eV (1.6%), which passes the limit of 3% that was set beforehand, as do its trends. It had no case like this one, so this counts as unchecked.", "On 16 measured thresholds of dissociative ionisation (of halomethanes, three hydrides and three carbonyls), ωB97M-V is off by a mean of 0.25 eV (2.1%), which passes the limit of 3% that was set beforehand, as do its trends. It had no case like this one, so this counts as unchecked.", "Vertical affinities and the other thresholds have no check of their own."], "check_of_the_search": "120 of these molecules, of up to 25 atoms, were drawn at random and calculated again from other starts, with twice the search. Of 63 main-group ones, 59 kept their ionisation energies and adiabatic affinity within 0.05 eV (about 0.5% of an ionisation energy), and in 1 a value changed by over 0.2 eV or only one search found the ion. Of 57 with a transition metal, 54 kept their ionisation energies and adiabatic affinity within 0.05 eV (about 0.5% of an ionisation energy), and in none a value changed by over 0.2 eV or only one search found the ion.", "check_in_a_second_code": "Psi4 1.11 repeated ωB97M-V's single points for 56 small molecules drawn at random, from its own first guess and with no search for the electronic state. Of 99 adiabatic ionisation energies and affinities, 88 agree within 0.02 eV (about 0.2% of an ionisation energy, or 1% of an affinity), and 9 differ by over 0.1 eV. In 8 of those Psi4's total energies are the higher, as they would be if it stopped in a higher state. The median difference is 0.3 meV. ", "ionisation": {"vertical_ionisation_energy": {"eV": {"ωB97M-V": 10.69, "PBE0-D3(BJ)": 10.24, "r²SCAN-D4": 9.84, "B2GP-PLYP-D3(BJ)": 10.66, "CCSD(T)": 10.96}, "agreement": "They agree on its sign, and span 1.12 eV (10% of ωB97M-V's).", "of_which_eV": {"spin–orbit": 0.0}}, "adiabatic_ionisation_energy": {"eV": {"ωB97M-V": 9.78, "PBE0-D3(BJ)": 9.52, "r²SCAN-D4": 9.26, "B2GP-PLYP-D3(BJ)": 9.89, "CCSD(T)": 9.99}, "agreement": "They agree on its sign, and span 0.73 eV (7% of ωB97M-V's).", "of_which_eV": {"zero-point": -0.1, "spin–orbit": 0.0}}, "the_ion's_relaxation_from_the_neutral's_structure_in_ωB97M-V_eV": -0.8, "the_orbital_that_is_emptied_in_ωB97M-V": {"percent_on": {"O 2p": 76, "H 1s": 14, "C 2p": 8}, "rms_radius_Å": 2.0, "without_that_electron_it_is_a": "doublet"}}, "attachment": {"notes": ["At the neutral's structure, Si(OH)2(OMe)2⁻ isn't bound in these calculations, so no vertical affinity is given.", "No form of Si(OH)2(OMe)2⁻ was found that holds its electron and lies less than 1 eV above Si(OH)2(OMe)2, in ωB97X-D3(BJ) and without zero-point energy."]}, "breaking": {"a_threshold_is": "The least energy that an electron has to bring, for two parts at rest in their lowest forms. An ion can appear later than that, since no barrier or rate of breaking is calculated, and attachment happens only at the molecule's resonances, which aren't calculated either. A negative threshold means that the step gives out energy. To break a bond into neutrals or an ion pair, an electron usually has to excite the molecule first, which can take several eV more than the energy given. Only the breaks that are listed were calculated, and another, such as one within a ligand or the loss of H2 or HX, may need less.", "breaks": [{"parts": [{"species": "Si(OH)(OMe)2", "name": "hydroxodimethoxosilicon", "spins": {"Si(OH)(OMe)2": "doublet", "Si(OH)(OMe)2⁺": "singlet", "Si(OH)(OMe)2⁻": "singlet"}, "in_ωB97M-V_eV": {"adiabatic ionisation energy": 6.14, "adiabatic electron affinity": 1.53}}, {"species": "OH", "name": "hydroxyl radical", "spins": {"OH": "doublet", "OH⁺": "triplet", "OH⁻": "singlet"}, "in_ωB97M-V_eV": {"adiabatic ionisation energy": 12.98, "adiabatic electron affinity": 1.7}}], "thresholds": [{"bond dissociation energy at 0 K": "Si(OH)2(OMe)2 → Si(OH)(OMe)2 + OH", "eV": {"ωB97M-V": 5.93, "PBE0-D3(BJ)": 5.63, "r²SCAN-D4": 5.62, "B2GP-PLYP-D3(BJ)": 5.83, "CCSD(T)": 5.94}, "agreement": "They agree on its sign, and span 0.32 eV (5% of ωB97M-V's).", "of_which_eV": {"zero-point": -0.2, "spin–orbit": 0.0}}, {"dissociative ionisation": "e⁻ + Si(OH)2(OMe)2 → Si(OH)(OMe)2⁺ + OH + 2 e⁻", "eV": {"ωB97M-V": 12.07, "PBE0-D3(BJ)": 12.0, "r²SCAN-D4": 12.02, "B2GP-PLYP-D3(BJ)": 12.02, "CCSD(T)": 12.17}, "agreement": "They agree on its sign, and span 0.17 eV (1% of ωB97M-V's).", "of_which_eV": {"zero-point": -0.14, "spin–orbit": 0.0}, "dissociation_energy_of_Si(OH)2(OMe)2⁺_into_these_in_ωB97M-V_eV": 2.29}, {"dissociative ionisation": "e⁻ + Si(OH)2(OMe)2 → Si(OH)(OMe)2 + OH⁺ + 2 e⁻", "eV": {"ωB97M-V": 18.9, "PBE0-D3(BJ)": 18.59, "r²SCAN-D4": 18.61, "B2GP-PLYP-D3(BJ)": 18.76, "CCSD(T)": 18.86}, "agreement": "They agree on its sign, and span 0.31 eV (2% of ωB97M-V's).", "of_which_eV": {"zero-point": -0.24, "spin–orbit": 0.0}, "dissociation_energy_of_Si(OH)2(OMe)2⁺_into_these_in_ωB97M-V_eV": 9.12}, {"dissociative attachment": "e⁻ + Si(OH)2(OMe)2 → Si(OH)(OMe)2⁻ + OH", "eV": {"ωB97M-V": 4.4, "PBE0-D3(BJ)": 4.35, "r²SCAN-D4": 4.42, "B2GP-PLYP-D3(BJ)": 4.53, "CCSD(T)": 4.51}, "agreement": "They agree on its sign, and span 0.18 eV (4% of ωB97M-V's).", "of_which_eV": {"zero-point": -0.25, "spin–orbit": 0.0}}, {"dissociative attachment": "e⁻ + Si(OH)2(OMe)2 → Si(OH)(OMe)2 + OH⁻", "eV": {"ωB97M-V": 4.22, "PBE0-D3(BJ)": 4.06, "r²SCAN-D4": 4.0, "B2GP-PLYP-D3(BJ)": 4.09, "CCSD(T)": 4.16}, "agreement": "They agree on its sign, and span 0.22 eV (5% of ωB97M-V's).", "of_which_eV": {"zero-point": -0.2, "spin–orbit": 0.0}}, {"ion pair": "e⁻ + Si(OH)2(OMe)2 → Si(OH)(OMe)2⁺ + OH⁻ + e⁻", "eV": {"ωB97M-V": 10.37, "PBE0-D3(BJ)": 10.42, "r²SCAN-D4": 10.41, "B2GP-PLYP-D3(BJ)": 10.28, "CCSD(T)": 10.39}, "agreement": "They agree on its sign, and span 0.14 eV (1% of ωB97M-V's).", "of_which_eV": {"zero-point": -0.14, "spin–orbit": 0.0}}]}, {"parts": [{"species": "Si(OH)2(OMe)", "name": "dihydroxo(methoxo)silicon", "spins": {"Si(OH)2(OMe)": "doublet", "Si(OH)2(OMe)⁺": "singlet", "Si(OH)2(OMe)⁻": "singlet"}, "in_ωB97M-V_eV": {"adiabatic ionisation energy": 6.35, "adiabatic electron affinity": 1.48}}, {"species": "OCH3", "name": "methoxy radical", "spins": {"OCH3": "doublet", "OCH3⁺": "singlet", "OCH3⁻": "singlet"}, "in_ωB97M-V_eV": {"adiabatic ionisation energy, to OCH3⁺ (rearranged)": 7.17, "adiabatic electron affinity": 1.46}, "notes": ["OCH3⁺ has 1 stretched or broken C–H bond (1.89 Å) and 1 new O–H contact at a bonding distance (0.98 Å).", "In the search's def2-SVP, the lowest form with the neutral's bonds is a triplet 3.5 eV higher, which may not be a minimum."]}], "thresholds": [{"bond dissociation energy at 0 K": "Si(OH)2(OMe)2 → Si(OH)2(OMe) + OCH3", "eV": {"ωB97M-V": 5.33, "PBE0-D3(BJ)": 5.0, "r²SCAN-D4": 4.95, "B2GP-PLYP-D3(BJ)": 5.3, "CCSD(T)": 5.41}, "agreement": "They agree on its sign, and span 0.46 eV (9% of ωB97M-V's).", "of_which_eV": {"zero-point": -0.21, "spin–orbit": 0.0}}, {"dissociative ionisation": "e⁻ + Si(OH)2(OMe)2 → Si(OH)2(OMe)⁺ + OCH3 + 2 e⁻", "eV": {"ωB97M-V": 11.69, "PBE0-D3(BJ)": 11.57, "r²SCAN-D4": 11.56, "B2GP-PLYP-D3(BJ)": 11.71, "CCSD(T)": 11.86}, "agreement": "They agree on its sign, and span 0.30 eV (3% of ωB97M-V's).", "of_which_eV": {"zero-point": -0.16, "spin–orbit": 0.0}, "dissociation_energy_of_Si(OH)2(OMe)2⁺_into_these_in_ωB97M-V_eV": 1.9}, {"dissociative ionisation": "e⁻ + Si(OH)2(OMe)2 → Si(OH)2(OMe) + OCH3⁺ (rearranged) + 2 e⁻", "eV": {"ωB97M-V": 12.51, "PBE0-D3(BJ)": 12.37, "r²SCAN-D4": 12.39, "B2GP-PLYP-D3(BJ)": 12.47, "CCSD(T)": 12.55}, "agreement": "They agree on its sign, and span 0.18 eV (1% of ωB97M-V's).", "of_which_eV": {"zero-point": -0.1, "spin–orbit": 0.0}, "dissociation_energy_of_Si(OH)2(OMe)2⁺_into_these_in_ωB97M-V_eV": 2.72}, {"dissociative attachment": "e⁻ + Si(OH)2(OMe)2 → Si(OH)2(OMe)⁻ + OCH3", "eV": {"ωB97M-V": 3.85, "PBE0-D3(BJ)": 3.76, "r²SCAN-D4": 3.79, "B2GP-PLYP-D3(BJ)": 4.03, "CCSD(T)": 4.02}, "agreement": "They agree on its sign, and span 0.27 eV (7% of ωB97M-V's).", "of_which_eV": {"zero-point": -0.24, "spin–orbit": 0.0}}, {"dissociative attachment": "e⁻ + Si(OH)2(OMe)2 → Si(OH)2(OMe) + OCH3⁻", "eV": {"ωB97M-V": 3.87, "PBE0-D3(BJ)": 3.63, "r²SCAN-D4": 3.56, "B2GP-PLYP-D3(BJ)": 3.8, "CCSD(T)": 3.87}, "agreement": "They agree on its sign, and span 0.31 eV (8% of ωB97M-V's).", "of_which_eV": {"zero-point": -0.24, "spin–orbit": 0.0}}, {"ion pair": "e⁻ + Si(OH)2(OMe)2 → Si(OH)2(OMe)⁺ + OCH3⁻ + e⁻", "eV": {"ωB97M-V": 10.22, "PBE0-D3(BJ)": 10.2, "r²SCAN-D4": 10.17, "B2GP-PLYP-D3(BJ)": 10.21, "CCSD(T)": 10.32}, "agreement": "They agree on its sign, and span 0.15 eV (1% of ωB97M-V's).", "of_which_eV": {"zero-point": -0.19, "spin–orbit": 0.0}}]}], "notes": ["In ωB97M-V the lowest dissociative ionisation here is e⁻ + Si(OH)2(OMe)2 → Si(OH)2(OMe)⁺ + OCH3 + 2 e⁻, at 11.69 eV. It's the lowest in the other methods too.", "In ωB97M-V the lowest dissociative attachment here is e⁻ + Si(OH)2(OMe)2 → Si(OH)2(OMe)⁻ + OCH3, at 3.85 eV. Another is lower in PBE0-D3(BJ), r²SCAN-D4, B2GP-PLYP-D3(BJ) and CCSD(T)."]}, "structures": [{"species": "Si(OH)2(OMe)2", "spin": "singlet", "starts_relaxed": {"by the learned potential": 32, "by DFT": 2}, "in_ωB97X-D3(BJ)": {"parts": [{"part": "Si", "count": 1, "Hirshfeld_charge_e": 0.56}, {"part": "OH", "count": 2, "distances_Å": {"Si–O": 1.637}, "Hirshfeld_charge_e": -0.14}, {"part": "OMe", "count": 2, "distances_Å": {"Si–O": 1.627}, "Hirshfeld_charge_e": -0.14}], "angles_degrees": {"O–Si–O": [107, 115]}, "zero_point_energy_eV": 3.138, "atoms_Å": "Si 0.000 0.000 0.000; O 1.549 0.342 0.406; H 1.917 -0.154 1.143; O -0.560 1.278 -0.856; H -0.277 2.150 -0.564; C 0.266 -1.354 -2.295; O -0.182 -1.309 -0.949; H 1.363 -1.253 -2.352; H -0.021 -2.327 -2.721; H -0.195 -0.551 -2.894; C -2.149 -0.761 1.397; O -0.806 -0.298 1.382; H -2.454 -0.894 2.446; H -2.826 -0.030 0.923; H -2.242 -1.725 0.871"}}, {"species": "Si(OH)2(OMe)2⁺", "spin": "doublet", "⟨S²⟩_in_ωB97M-V": 0.76, "starts_relaxed": {"by the learned potential": 36, "by DFT": 3}, "in_ωB97X-D3(BJ)": {"parts": [{"part": "Si", "count": 1, "Hirshfeld_charge_e": 0.66, "Hirshfeld_spin": 0.01}, {"part": "OH", "count": 2, "distances_Å": {"Si–O": 1.592}, "Hirshfeld_charge_e": -0.05, "Hirshfeld_spin": 0.01}, {"part": "OMe", "count": 1, "distances_Å": {"Si–O": 1.759}, "Hirshfeld_charge_e": 0.41, "Hirshfeld_spin": 0.83}, {"part": "OMe", "count": 1, "distances_Å": {"Si–O": 1.597}, "Hirshfeld_charge_e": 0.04, "Hirshfeld_spin": 0.15}], "angles_degrees": {"O–Si–O": [95, 101, 106, 113, 116, 120]}, "zero_point_energy_eV": 3.035, "atoms_Å": "Si 0.000 0.000 0.000; O 1.387 0.320 0.715; H 2.089 0.874 0.359; O -0.535 0.948 -1.169; H -0.868 1.845 -1.065; C -0.521 -1.951 -1.948; O 0.224 -1.517 -0.861; H -1.219 -1.197 -2.332; H 0.231 -2.256 -2.714; H -0.999 -2.912 -1.663; C -0.964 -1.066 2.347; O -1.108 -0.562 1.004; H -1.185 -2.142 2.339; H 0.051 -0.883 2.728; H -1.705 -0.548 2.971"}}], "run_times": ["search over shapes, conformers and spins, with the learned potential OrbMol-v2, 2 runs (10 to 15 atoms): 30 to 36 s each on 4 vCPUs (AMD EPYC).", "ωB97X-D3(BJ) relaxations of a neutral species, with its vibrations, and its single points in four functionals and with spin–orbit coupling, and its ions at that structure, its Hartree–Fock orbitals and its dipole in small fields, in PySCF (15 atoms): 479 s on 8 vCPUs (AMD EPYC).", "CCSD(T) in a quadruple-zeta basis, in PySCF, 9 runs (13 to 15 atoms): 202 to 4,157 s each on 16 vCPUs (AMD EPYC, Intel Xeon).", "search over the ions' shapes, conformers and spins, with the learned potential OrbMol-v2, 4 runs (5 to 15 atoms): 34 to 105 s each on 4 vCPUs (AMD EPYC, Intel Xeon).", "ωB97X-D3(BJ) relaxations of a cation, with its vibrations, and its single points in four functionals and with spin–orbit coupling, in PySCF (15 atoms): 1,261 s on 8 vCPUs (AMD EPYC).", "ωB97X-D3(BJ) relaxations of an anion, in PySCF (15 atoms): 249 s on 8 vCPUs (AMD EPYC).", "ωB97X-D3(BJ) relaxations of a neutral species, with its vibrations, and its single points in four functionals and with spin–orbit coupling, and its ions at that structure, its Hartree–Fock orbitals and its dipole in small fields, in PySCF, 4 runs (2 to 13 atoms): 21 to 829 s each on 4 vCPUs (AMD EPYC).", "ωB97X-D3(BJ) relaxations of a cation, with its vibrations, and its single points in four functionals and with spin–orbit coupling, in PySCF, 4 runs (2 to 13 atoms): 16 to 378 s each on 4 vCPUs (AMD EPYC, Intel Xeon).", "ωB97X-D3(BJ) relaxations of an anion, with its vibrations, and its single points in four functionals and with spin–orbit coupling, in PySCF, 4 runs (2 to 13 atoms): 16 to 594 s each on 4 vCPUs (AMD EPYC).", "CCSD(T) in a quadruple-zeta basis, in PySCF, 6 runs (2 to 5 atoms): 8 to 30 s each on 4 vCPUs (AMD EPYC).", "CCSD(T) in a quadruple-zeta basis, in PySCF, 6 runs (10 atoms): 85 to 797 s each on 8 vCPUs (AMD EPYC)."]}